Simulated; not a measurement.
{"formula": "Pt3Cu", "space_group": "Cmmm", "property": "optical response and colour of a metal", "method": {"name": "r²SCAN", "program": "dft", "known_error": "In our tests on 21 metals, its reflectance near 633 nm missed the measured one by 4 percentage points in the median, but by 19 to 28 in copper, TiN and AuAl₂, and in an earlier test by 38 in VN."}, "notes": ["The spectrum is that of independent particles, without local fields or spin–orbit coupling. The free electrons' damping isn't calculated, but taken as 0.1 eV. The transitions between bands are smeared by 0.1 eV, and their lifetimes, which would smooth peaks and dips, are left out.", "A reflectance is a flat surface's at normal incidence, and the colour is that of its mirror reflection in daylight. They and ε are means over polarisations. The film is free-standing and has that mean ε, and the sunlight is AM1.5G. The sphere is far smaller than the wavelength, and a value for a range is a mean over photon energy.", "r²SCAN puts the filled d bands of Cu too high, so any transitions from them begin too low, in a true metal by some tenths of an eV.", "The lowest plasmon is taken as the first energy at which ε₁ rises through zero with an ε₂ under 2, or under 5 if that zero is sharp."], "values": {"unscreened_plasma_energy_of_free_electrons_eV": 7.52, "least_unscreened_plasma_energy_over_polarisations_eV": 6.95, "polarisation_of_plasmon_and_onset": "along c", "lowest_plasmon_eV": null, "interband_onset_eV": null, "reflectance_percent": {"450 nm": 68, "550 nm": 72, "633 nm": 75, "650 nm": 75}, "permittivity_at_633_nm": {"ε1": -19, "ε2": 19}, "interband_ε2": {"0.5 eV": 109, "0.75 eV": 59, "1 eV": 37, "1.25 eV": 28, "1.5 eV": 24, "2 eV": 18, "3 eV": 9.2, "5 eV": 4.8}, "plasmonic_quality_−ε1/ε2_at_633_nm": 0.99, "colour_CIELAB": {"L*": 88, "a*": 1, "b*": 4, "C*": 4}, "sunlight_absorbed_by_an_opaque_piece_percent": 22, "daylight_through_a_10_nm_film_percent": 21, "width_of_hyperbolic_range_eV": 0.0, "absorption_of_a_small_sphere_in_water_um2_per_um3": {"400 to 700 nm": 14, "700 to 1350 nm": 2.4}, "mean_interband_ε2_from_800_to_2500_nm": 45}, "structure": {"cell": {"a": 5.44, "b": 7.757, "c": 2.743}, "sites": [["Pt", "2a", 0, 0, 0], ["Pt", "4f", 0.25, 0.25, 0.5], ["Cu", "2b", 0.5, 0, 0]], "relaxed_in": "r²SCAN", "starting_structure": "a calculated one, made by putting other elements into a structure from the Materials Project or the Crystallography Open Database and relaxing it with the learned potential PET-OMat"}, "ground_state": {"method": "r²SCAN", "program": "dft", "energy_above_hull_meV_per_atom": 0, "magnetic_order": "none"}, "notes_on_the_results": {"notes": ["The free electrons' plasma energy is 7.52 eV (7.4 along a, 6.9 along b and 8.2 along c). The plasmon is given for light polarised along c, where the crystal conducts best. That polarisation's ε₁ first rises through zero at 6.06 eV, but with an ε₂ of 3.9 that is too damped to count as a plasmon. With such a loss a zero counts only if its width is under a fifth of its energy, and this one's width is 5.39 eV. That polarisation has no plasmon up to 24 eV.", "For light polarised along c, the ε₂ of the transitions between bands is already over 1 at 0.3 eV, the lowest energy that is looked at, so no onset is given.", "At 633 nm, depending on the polarisation, it reflects 76% along a, 73% along b and 76% along c, a contrast of 4 points by the unrounded values.", "The absorption of a small sphere of it in water has no strong, clear peak between 0.5 and 5 eV, but rises to 103 μm² per μm³ by 5 eV. The sphere's plasmon needs ε₁ near −3.5 and a small ε₂.", "From 5.87 eV to 6.05 eV, ε₁ is negative for one polarisation and positive for another. But to count as hyperbolic it has to be larger in size than ε₂ in both, and no such range is 0.05 eV wide. Within that stretch it comes nearest at 5.92 eV, where ε is 0.20 + 3.7i along a, −0.10 + 4.1i along b and −0.19 + 3.9i along c."]}, "run_times": {"this_property": ["r²SCAN single point with independent-particle optics (4 atoms, 1,024 k-points, 34 empty bands, k·p interpolation between the k-points): 6.3 min on 4 vCPUs (AMD EPYC)."]}}